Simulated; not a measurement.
{"formula": "CaRu4Sn6", "space_group": "I-42m", "property": "orbital make-up of the electronic states", "method": {"name": "r²SCAN, with Löwdin's projections of the states", "program": "our DFT code", "known_error": "In our tests on 61 crystals, our DFT code and VASP agreed within 0.05 eV on a centre and 1 point on a share nine times in ten, but another choice of orbitals often changes a share by 10 to 60% of itself, and typically moves a centre by 0.1 eV, or by 0.3 for an early metal's d and 0.7 for a metal's p."}, "notes": ["Our DFT code projects the states on free atoms' orbitals, made orthogonal by Löwdin's method, and our own script averages over energy, so counts and shares are approximate.", "A shell's centre is the mean energy of the middle 80% of its filled states, over all its element's atoms, and its marks are the means around their 10% and 90% points. Its count includes its share of the bonds, so a formally empty shell has one too.", "Energies are from the Fermi level, and states are counted down to −12 eV, or −17 for Sn 5s and Sn 5p. A shell may have gaps between its marks, so its centre is a mean and needn't be a level. Weight in a distant band can pull a mark far out, and the centre too.", "Densities of states are of both spins, and are converged to about 5%, except beside narrow peaks and in dips. Those at the Fermi level are averaged over about 0.1 eV, so beside a steep edge they take in its tail.", "The rest of the states lies in shells that aren't named, such as most elements' outer s, or in no orbital, as between the atoms. Most metals' empty p shells aren't projected on, so their neighbours' counts and shares take in part of that weight.", "The empty d shell of Ca is projected on for the shares, and not for the counts.", "The d shell of Ca is wide enough to take in part of the neighbours' states, so its weight at the Fermi level can be too high.", "These states are calculated without spin–orbit coupling, which would split Sn 5p."], "structure": {"cell": {"a": 6.886, "c": 9.845}, "sites": [["Ca", "2a", 0, 0, 0], ["Ru", "8i", 0.1665, 0.1665, 0.4189], ["Sn", "4c", 0, 0.5, 0], ["Sn", "8i", 0.1788, 0.1788, 0.7076]], "relaxed_in": "r²SCAN", "starting_structure": "a calculated one from the Open Quantum Materials Database"}, "values": {"filled_shells": {"Ru 4d": {"electrons_per_atom": 7.6, "centre_eV": -1.92, "lower_mark_eV": -4.4, "upper_mark_eV": -0.5}, "Sn 5s": {"electrons_per_atom": 1.4, "centre_eV": -7.15, "lower_mark_eV": -9.2, "upper_mark_eV": -2.9}, "Sn 5p": {"electrons_per_atom": 2.5, "centre_eV": -2.72, "lower_mark_eV": -6.3, "upper_mark_eV": -0.6}}, "states_at_the_fermi_level_per_eV_per_atom": 0.55, "mean_states_per_eV_per_atom_in_ranges_from_the_fermi_level": {"−1.5 to 0 eV": 1.15, "−0.3 to 0 eV": 0.71, "0 to 0.3 eV": 0.6, "0 to 1.5 eV": 0.27}, "shares_at_the_fermi_level_percent": {"Ru 4d": 58, "Sn 5p": 30, "Ca 3d": 5, "Sn 5s": 3, "the rest": 4}, "states_at_the_fermi_level_per_eV_per_atom_of_its_element": {"Ca 3d": 0.33, "Ru 4d": 0.87, "Sn 5s": 0.029, "Sn 5p": 0.31}}, "ground_state": {"method": "r²SCAN", "program": "our DFT code", "energy_above_hull_meV_per_atom": 0, "magnetic_order": "none"}, "notes_on_the_results": {"notes": ["Within 1.5 eV of the Fermi level the density of states, per eV and atom and averaged over about 0.1 eV, is highest (1.48) at −1.05 eV. It stays above half of that from −2.48 to −0.18 eV, which reaches beyond those 1.5 eV. Unaveraged, it is under 0.002, as in a gap or a very light band, from about +0.38 to +0.73 eV."]}, "run_times": {"this_property": ["Our DFT code, r²SCAN single point with density of states, 2 runs (11 atoms, 7×7×7 k-mesh, 14×14×14 k-mesh for the density of states): 55 to 67 s each on 16 vCPUs (AMD EPYC).", "Of these, the runs added for the analysis of the shells (methods run: r²SCAN) used 15 vCPU-minutes.", "Of these, the runs added for the analysis of the Fermi level (methods run: r²SCAN) used 18 vCPU-minutes.", "A calculation may also rest on runs that weren't added for it."]}}